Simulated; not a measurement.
{"material": "amorphous Si₃₅Hf₃₄La₃₁ oxynitride with 29% N", "nominal_atomic_percent": {"Hf": 13.02, "La": 11.87, "N": 17.89, "O": 43.81, "Si": 13.4}, "how_its_cells_were_made": "The learned potential PET-MAD-S 1.6 cooled 6 melts of about 100 atoms (starting temperature 4100 to 4500 K) at 91 to 99 K/ps, with its pressure corrected to DFT's, to 45% of their starting temperature, and then to 300 K in a few ps. VASP, in r²SCAN+rVV10 without spin, then relaxed each glass's atoms and volume at 0 K. Springs kept the hot anions from pairing. So fast a quench leaves more disorder than a real glass has, and the composition may really crystallise or unmix.", "cell": "Number 2 of 6. One cell's values scatter about the glass's.", "atoms_in_the_cell": {"Hf": 13, "La": 12, "N": 18, "O": 45, "Si": 14}, "structure": {"method": "A learned potential's quench, last relaxed in r²SCAN+rVV10 by our DFT code.", "cubic_cell_side_angstrom": 11.16, "positions_angstrom": {"Hf": [[1.36, 4.97, 5.11], [0.06, 2.52, 6.71], [9.61, 8.1, 9.32], [1.28, 10.76, 8.66], [10.79, 8.65, 6.01], [6.11, 10.83, 3.0], [0.27, 10.03, 0.23], [4.72, 5.8, 6.24], [2.85, 5.85, 2.48], [0.94, 6.84, 10.9], [3.09, 2.5, 7.6], [1.66, 6.05, 7.78], [9.69, 5.89, 7.3]], "La": [[3.7, 9.14, 11.15], [5.71, 7.52, 3.2], [7.81, 1.96, 0.79], [7.22, 8.99, 6.21], [7.61, 3.2, 7.37], [0.22, 3.22, 10.19], [10.56, 4.08, 2.36], [5.32, 3.36, 3.57], [9.16, 8.57, 2.55], [2.9, 1.78, 0.94], [0.17, 0.44, 3.35], [3.47, 9.05, 6.26]], "N": [[4.37, 9.98, 2.25], [3.21, 6.93, 7.02], [9.43, 1.28, 7.75], [4.99, 0.1, 4.98], [0.26, 6.45, 6.18], [1.75, 4.07, 6.97], [9.26, 7.95, 7.31], [7.19, 9.34, 3.7], [9.05, 6.1, 9.34], [5.36, 10.57, 10.12], [3.15, 4.12, 1.45], [4.91, 1.16, 7.75], [1.29, 1.54, 8.06], [4.74, 5.06, 10.51], [6.95, 1.54, 3.12], [4.28, 4.46, 8.15], [10.41, 10.23, 9.44], [8.12, 3.98, 3.44]], "O": [[10.18, 3.91, 7.85], [2.82, 1.63, 5.75], [0.18, 5.16, 0.42], [1.57, 0.26, 10.64], [2.85, 2.94, 9.82], [5.11, 5.53, 2.12], [7.11, 10.73, 1.03], [0.25, 7.08, 8.91], [5.68, 8.0, 0.7], [5.45, 9.66, 7.54], [9.83, 1.56, 10.43], [0.74, 2.31, 1.43], [1.02, 5.63, 3.2], [8.66, 2.05, 5.35], [2.54, 7.07, 0.93], [7.55, 6.23, 0.32], [2.49, 10.55, 4.25], [8.52, 5.06, 5.91], [2.1, 5.42, 9.72], [5.64, 3.1, 1.08], [10.8, 9.02, 4.08], [6.02, 6.9, 9.37], [3.5, 1.64, 3.23], [7.06, 4.3, 9.61], [9.26, 10.16, 5.95], [7.64, 8.75, 10.34], [10.49, 8.08, 0.26], [5.31, 7.64, 5.55], [1.58, 8.82, 10.29], [3.42, 5.14, 4.56], [9.53, 1.89, 2.79], [5.89, 2.62, 5.83], [6.39, 5.43, 7.43], [8.99, 3.98, 0.18], [10.75, 0.86, 5.57], [8.22, 6.7, 3.77], [7.88, 0.15, 9.74], [0.21, 3.43, 4.76], [3.25, 10.3, 8.56], [1.1, 9.55, 6.97], [6.18, 5.33, 4.69], [3.08, 8.01, 3.56], [1.7, 9.87, 1.87], [10.16, 10.53, 1.67], [7.27, 0.39, 6.46]], "Si": [[9.44, 0.49, 9.26], [7.81, 5.28, 4.43], [9.11, 0.6, 6.21], [8.28, 5.14, 10.45], [6.92, 10.31, 10.62], [3.47, 0.74, 4.57], [2.91, 9.52, 2.94], [8.28, 2.33, 3.77], [6.66, 7.4, 10.76], [4.84, 10.8, 8.54], [4.74, 4.46, 0.9], [5.75, 1.01, 6.24], [5.73, 5.25, 9.0], [3.44, 4.46, 9.65]]}}, "density": {"method": "The volume that VASP's r²SCAN+rVV10 gave after the learned potential's quench.", "known_error": "It was 4% from the measured density (root mean square) in 45 oxide glasses and dense films.", "g_per_cm3": 6.39}, "thermal_conductivity": {"method": "Calculated by the harmonic theory of Allen and Feldman, in r²SCAN+rVV10 without spin, by our plane-wave PAW DFT code. That relaxed the cell's atoms again at its volume, to 0.003 eV/Å, and found its force constants by perturbation theory, at 500 eV and Γ. They were interpolated to 4×4×4 wavevectors, with the long-ranged forces of the Born charges. A mode's diffusivity sums its couplings to the others by the heat flux, and we gave that sum's delta function a Gaussian's standard deviation of 1.2 meV, which is four spacings of the lower half of the modes. The modes have Bose–Einstein statistics, and the structure is frozen at every temperature. Anharmonicity, the long free paths of sound waves, any electrons' heat and a film's interfaces are left out.", "known_error": "It usually reads low, and it failed its check on films. For about 55 bulk oxide glasses at room temperature, it gave a median 0.8 of the measured value, and 0.65 to 1.1 for eight in ten. About a quarter of those were measured as diffusivities, which we multiplied by our own heat capacities. For 19 oxide and nitride films the median was 0.8 too, but that range was 0.5 to 1.6, and it predicted the changes between one laboratory's films no better than assuming none. In–Zn and In–Ga–Zn oxides read 0.45 to 0.75, and no oxide of Hf or Zr could be checked. Other temperatures are nearly unchecked, and the cold values can be much lower still, as Si₃N₄'s was at 100 K.", "at_300_k_w_per_m_k": 0.658, "along_x_y_and_z_at_300_k_w_per_m_k": [0.647, 0.661, 0.667], "by_temperature_w_per_m_k": {"100 K": 0.341, "150 K": 0.459, "200 K": 0.547, "250 K": 0.611, "300 K": 0.658, "400 K": 0.719, "500 K": 0.753, "600 K": 0.775}}, "dielectric_response": {"method": "Perturbation theory in r²SCAN+rVV10 by our DFT code, on a shifted 2×2×2 mesh, with the ions' part from the harmonic modes at Γ. One soft mode can dominate that part in a cell.", "known_error": "These weren't themselves checked against measurements. In 356 oxide cells both constants were a median 2% above those of a method in VASP, whose static constant erred by about 25% against measured oxides. That one was 1.6 to 1.8 times too high for five of nine films with much La or Zr, and only 0.4 to 0.6 of the four highest measured constants, those of Nb₂O₅, SrTa₂O₆, LaLuO₃ and a bismuth borate.", "electronic_dielectric_constant": 4.28, "static_dielectric_constant": 20.3, "mean_born_charges_e": {"Hf": 4.58, "La": 4.19, "N": -2.81, "O": -2.36, "Si": 3.37}}, "run_times": ["r²SCAN+rVV10 relaxation, perturbation theory with a field and Allen–Feldman sums in our DFT code (102 atoms): 683 s on 16 vCPUs (AMD EPYC)."]}